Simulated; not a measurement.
{"formula": "LaAl2", "space_group": "Fd-3m", "property": "the elastic constants, and the bulk, shear and Young's moduli, in a hybrid", "method": {"name": "small strains in a hybrid, starting from the crystal as relaxed in r²SCANh", "program": "dft", "run_in": "r²SCANh", "as_run": ["The DFT code strained the relaxed crystal in r²SCANh. Its stresses are corrected for a coarse k-mesh by runs of r²SCAN. r²SCAN has next to no gap there, so that correction is rough. With unscreened exchange a metal's shear constants may be further off."], "in_general": "The crystal is strained slightly along each independent direction, in the hybrid that relaxed it and its own magnetic order. Each cell's atoms are relaxed on a coarse k-mesh, and r²SCAN's change of stress on a fine one corrects for that, except in a magnetic or correlated insulator, or where a strain nearly closes r²SCAN's gap. The moduli are Hill's means at 0 K. The DFT code relaxes the crystal and each strained cell's atoms, and gives the stresses. Our own scripts combine them and fit the constants.", "caveats": ["Those differ slightly, which adds to the error of any difference between the runs, and can by itself fail a check."]}, "caution": "Some of these results are doubtful; see the notes after them.", "structure": {"origin_choice": 2, "cell": {"a": 8.126}, "sites": [["La", "8a", 0.125, 0.125, 0.125], ["Al", "16d", 0.5, 0.5, 0.5]], "relaxed_in": "r²SCANh", "starting_structure": "a calculated one from the Materials Project"}, "values": {"bulk_modulus_in_GPa": 72, "shear_modulus_in_GPa": 49, "Young's_modulus_in_GPa": 120}, "notes_on_the_results": {"notes": ["The DFT code strained the relaxed crystal in r²SCANh. Its stresses are corrected for a coarse k-mesh by runs of r²SCAN. r²SCAN has next to no gap there, so that correction is rough. With unscreened exchange a metal's shear constants may be further off.", "Elastic constants in GPa (atoms relaxed under strains of about 2%): C₁₁ = 152, C₁₂ = 31.6, C₄₄ = 43.2.", "A polycrystal, by Hill's mean: bulk modulus 71.7 GPa, shear modulus 49.4 GPa, Young's modulus 120 GPa, Poisson's ratio 0.22.", "With 216 k-points on the coarse mesh in place of 125, the bulk and shear moduli are 71.8 and 49.6 GPa, and single strains' stiffnesses move by up to 3%.", "Held at the hybrid's lattice and not its own, and with its atoms relaxed, r²SCAN gives a bulk modulus of 70.9 GPa and a shear modulus of 48.7 GPa."], "on_the_method": {"caveats": ["With 216 k-points on the coarse mesh in place of 125, the bulk and shear moduli are 71.8 and 49.6 GPa, and single strains' stiffnesses move by up to 3%."]}}, "run_times": {"this_calculation": ["r²SCAN relaxation in a fixed cell for the elastic constants, 3 runs (6 atoms, 12×12×12 k-mesh): from 2 s (1 step) to 29 s (3 steps) on 16 vCPUs (AMD EPYC), summing to 42 s.", "r²SCANh relaxation in a fixed cell for the elastic constants, 2 runs (6 atoms, 5×5×5 k-mesh): 2.5 min (3 steps) and 2.7 min (4 steps) on 16 vCPUs (AMD EPYC).", "r²SCAN single point for the elastic constants, 4 runs (6 atoms): from 5 s (5×5×5 k-mesh) to 6 s (6×6×6 k-mesh) on 4 vCPUs (Intel Xeon), summing to 22 s.", "r²SCAN single point for the elastic constants, 2 runs (6 atoms, 12×12×12 k-mesh): 5 to 7 s each on 16 vCPUs (AMD EPYC).", "r²SCANh single point for the elastic constants, 2 runs (6 atoms, 6×6×6 k-mesh): 40 to 42 s each on 16 vCPUs (AMD EPYC).", "Together these used 2.0 vCPU-hours."]}}